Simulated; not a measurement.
{"formula": "PaHBr6", "space_group": "P-1", "property": "effective masses", "method": {"name": "r²SCAN+rVV10 without spin–orbit coupling or phonons, as the bare bands' conductivity masses, averaged over each edge's carriers at 300 K", "program": "The DFT code and BoltzTraP2 26.3.1"}, "notes": ["A carrier's mass is the harmonic mean over directions.", "The distance to the next band is the least at one k-point, among the states within 0.1 eV of the edge.", "A density-of-states mass gives the effective density of states at 300 K, and can lie under the conductivity mass where a band isn't parabolic.", "Values are capped at 50 mₑ. A heavier mass is only rough, and the interpolation's noise can make it far too light.", "In reality an actinide's 5f bands are much changed by spin–orbit coupling and by correlation, which are left out, so the figures for any edge that is made of them are only a rough guide.", "Coordinates of k are in the reciprocal axes of the conventional cell.", "The remaining notes are on the crystal's structure and ground state.", "Few compounds of Pa have been made, so a missing competing phase is likelier than usual.", "Where empty 5f levels set the gap, that in r²SCAN+rVV10 can be far narrower than a hybrid functional's, and we haven't tested it against measurement.", "With spin–orbit coupling a gap in r²SCAN+rVV10 is usually too narrow, so it needn't be nearer the real one than the gap without."], "caution": "Some of these results are doubtful; see the notes after them.", "values": {"electron_mass_mₑ": "over 50", "electron_masses_by_direction_mₑ": {"at 19° from b": "over 50", "at 13° from a": "over 50", "at 3° from the normal to the ab plane": "over 50"}, "electron_density_of_states_mass_mₑ": 35, "effective_density_of_conduction_states_at_300_K_per_cm3": 5.3e+21, "conduction_bottom_at": "zone-boundary point k = (0.5, 0, 0)", "distance_to_the_next_conduction_band_eV": 0.12, "hole_mass_mₑ": 3.5, "hole_masses_by_direction_mₑ": {"at 31° from a": 1.8, "at 12° from [101]": 4.0, "at 24° from b": 40}, "hole_density_of_states_mass_mₑ": 7.8, "effective_density_of_valence_states_at_300_K_per_cm3": 5.4e+20, "valence_top_at": "near k = (−0.62, 0.23, 0.04)", "distance_to_the_next_valence_band_eV": 0.25}, "structure": {"cell": {"a": 6.769, "b": 6.909, "c": 7.349, "alpha": 86.94, "beta": 117.77, "gamma": 121.42}, "sites": [["Pa", "1a", 0, 0, 0], ["H", "1c", 0, 0.5, 0], ["Br", "2i", 0.1478, 0.4215, 0.2227], ["Br", "2i", 0.1496, 0.2316, 0.7385], ["Br", "2i", 0.4942, 0.1003, 0.2539]], "relaxed_in": "r²SCAN+rVV10", "starting_structure": "a calculated one from the Alexandria database"}, "ground_state": {"method": "r²SCAN+rVV10", "program": "dft", "energy_above_hull_meV_per_atom": 13, "magnetic_order": "none"}, "notes_on_the_results": {"notes": ["Electrons, whose edge lies at the zone-boundary point k = (0.5, 0, 0): 300 mₑ at 19° from b, 340 at 13° from a and 2900 at 3° from the normal to the ab plane, with a harmonic mean of 450. Their density-of-states mass, with all bands and valleys, is 35.5 mₑ. At the edge's own wavevector, the next band lies 0.23 eV higher. Among the states within 0.1 eV of the edge, that vertical distance falls to about 0.12 eV.", "The valence band comes within 0.02 eV of its top at the zone-boundary point k = (0.5, 0, 0) too.", "HSE06 puts the conduction bottom at zone-boundary point k = (0, 0.5, 0), so the electrons' masses may differ from these.", "The remaining notes are on the crystal's structure and ground state.", "The crystal's relaxation moved far from the starting structure."], "on_the_method": {"known_error": "We have no test on bands as narrow as its electrons' and holes', whose masses depend strongly on the functional, and whose real carriers often hop as small polarons."}}, "run_times": {"this_property": ["r²SCAN+rVV10 single point with band energies, 5 runs (8 atoms, 48 k-points): from 4 s (bands at 112 k-points) to 18 s (bands at 293 k-points) on 16 vCPUs, summing to 46 s.", "r²SCAN+rVV10 single point with band energies (8 atoms, 48 k-points, bands at 2 k-points): 6 s on 4 vCPUs (AMD EPYC).", "BoltzTraP2, band interpolation and Boltzmann transport (8 atoms, 8 bands, 639 irreducible k-points): 15 s on 4 vCPUs (AMD EPYC).", "Together these used 14 vCPU-minutes."]}}